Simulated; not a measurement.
{"formula": "Ba7Zr(BO3)6", "space_group": "R-3", "property": "point defect", "of": {"defect": "Co on Zr's site"}, "method": {"name": "r²SCAN supercell at one k-point, searched from several starting structures in PBEsol, corrected for its size, and set against HSE06's band edges", "program": "VASP 6.6.1, with our DFT code for the band edges and the permittivity, and pydefect 0.10.1 for the correction", "known_error": "Twenty-nine levels of Ti to Cu, nearly all in tetrahedral semiconductors, were 0.2 eV from measured ones on average, but both in gaps of over 3.5 eV were 0.8 too high; formation energies were 0.5 eV off for Schottky and Frenkel pairs, nearly all in halides, and a like calculation of neutral oxygen vacancies was 0.8 eV off."}, "notes": ["Charges from +3 to −3 were calculated, in a supercell of 64 atoms whose images lie 10.0 Å apart. There, at one mean-value k-point, away from Γ, VASP relaxed 36 defect structures with PBEsol, and then, with r²SCAN, the best at each charge that the defect held. A relaxation stops, often at its first step in the second functional, once it is predicted to gain under 4 meV more in the first or 8 meV in the second, and that gain is counted. One that runs out of steps may have up to 50 meV left. The size correction (after Kumagai and Oba) uses a static permittivity of 12.1 to 12.5 by axis.", "The remaining notes are on the crystal's structure and ground state.", "The gap in r²SCAN is typically 20 to 30% too narrow, by our tests."], "caution": "Some of these results are doubtful; see the notes after them.", "values": {"host_band_gap_eV": 5.74, "stable_charges": [0, -1, -2, -3], "transition_levels": [{"charges": "0/-1", "above_valence_band_eV": 1.43, "below_conduction_band_eV": 4.31}, {"charges": "-1/-2", "above_valence_band_eV": 2.51, "below_conduction_band_eV": 3.23}, {"charges": "-2/-3", "above_valence_band_eV": 5.04, "below_conduction_band_eV": 0.7}], "formation_energy_with_fermi_level_at_valence_band_top_eV": {"+1": 1.26, "0": 1.2, "-1": 2.63, "-2": 5.14, "-3": 10.18}, "formation_energy_with_fermi_level_in_mid_gap_eV": -0.61, "growth_for_these_energies": {"favours_the_defect": "most", "chemical_potentials_from_elements_at_0_K_eV": {"Co": -1.75, "Zr": -9.85}, "in_equilibrium_with": ["O₂ gas at 1000 K and 1 bar", "solid Ba₃(BO₃)₂ from our own calculations", "solid BaB₂O₄ from the Materials Project", "solid BaCo₃O₆ (structure by analogy)"]}, "unpaired_electrons": {"0": 1, "-1": null, "-2": 3, "-3": 4}, "capture_of_a_carrier": {"charge_before": -1, "captures": "electron", "zero_phonon_line_eV": 3.23, "relaxation_energy_eV": 1.02, "mean_phonon_energy_meV": 84, "huang_rhys_factor": 12.2, "classical_barrier_to_nonradiative_capture_eV": 1.2, "emission_peak_if_radiative_eV": 2.21, "emission_width_at_300_K_eV": 0.72}}, "structure": {"cell": {"a": 13.146, "c": 9.697}, "sites": [["Ba", "3a", 0, 0, 0], ["Ba", "18f", 0.0396, 0.4667, 0.309], ["Zr", "3b", 0, 0, 0.5], ["B", "18f", 0.0583, 0.1952, 0.248], ["O", "18f", -0.0032, 0.7459, 0.7961], ["O", "18f", 0.0382, 0.1495, 0.3839], ["O", "18f", 0.0443, 0.8656, 0.1677]], "relaxed_in": "r²SCAN", "starting_structure": "a guess, made by putting other elements into another crystal's structure, and relaxing or resizing it with learned potentials"}, "ground_state": {"method": "r²SCAN", "program": "our DFT code", "energy_above_hull_meV_per_atom": 0, "magnetic_order": "none"}, "notes_on_the_results": {"notes": ["Aligned by the mean electrostatic potential, HSE06's valence-band top lies 0.82 eV below r²SCAN's, and its conduction-band bottom 0.39 eV above r²SCAN's, whose gap is 4.53 eV with the supercell's settings. Unless it is said below, a deep level stays put while those edges move, so its depth changes by that edge's shift.", "No positive state was found to be stable in the gap (though the crossing (+1/0) lies only 0.06 eV inside the valence band).", "At a charge of −1, with four unpaired electrons and 79% of the atoms' spin on one Co, it has 6 O at 1.96 to 2.12 Å, where Zr had 6 O at 2.10 Å. At a charge of −2, with three unpaired electrons and 91% of the atoms' spin on one Co, it has 6 O at 2.14 to 2.18 Å, where Zr had 6 O at 2.10 Å. At a charge of 0, with one unpaired electron and 84% of the atoms' spin on one Co, it has 6 O at 1.94 to 1.97 Å, where Zr had 6 O at 2.10 Å. At a charge of −3, with four unpaired electrons and 73% of the atoms' spin on one Co, it has 6 O at 2.16 Å, where Zr had 6 O at 2.10 Å.", "At a charge of −1 the defect can capture an electron from the conduction-band bottom, which frees 3.23 eV. The atoms then move, by 2.7 amu^½ Å in mass-weighted distance, and give 1.02 eV to phonons, so the emission peaks at 2.21 eV. Of that relaxation, 0.40 eV is the correction for the cell's size, mostly for the ions' polarisation beyond it. The motion and its forces are only those within the cell. By the forces that set off that motion, the phonons' mean energy is 84 meV, and so the Huang–Rhys factor is 12. That makes the band 0.69 eV wide at half its height in the cold, and 0.72 eV at 300 K. The two states' parabolas cross 1.2 eV up, which is the classical barrier to capture without light. Any error in HSE06's gap passes into these energies. Stiff modes rule the phonons' mean energy, so the Huang–Rhys factor is a lower bound. This isn't the light of a transition within Co's own d or f shells, which wasn't calculated. The electron is taken from its band's edge, though by this method it first traps itself in this crystal, by 1.09 eV, which would lower the zero-phonon line by as much. In our tests in GaN, this method's emission peaks were 0.15 to 0.9 eV too low.", "Where Co has a partly filled d or f shell, its levels are less sure, since r²SCAN misplaces such a shell. The spin isn't settled, since with no unpaired electrons the charge of −1 lies only about 0.08 eV higher than with four.", "These further numbers aren't settled. A state at a charge of +2 isn't counted, since some of the charge is in a band. If it is counted, then by r²SCAN's own states, at +3, +2, +1, 0, −1, −2 and −3, (+2/0) lies 0.22 eV above the valence-band top. A carrier in a wide orbital is counted from its band edge there, and moves with it from r²SCAN to HSE06. The energy of so spread a hole depends on the cell. At its one k-point, the perfect crystal's highest filled level lies 0.03 eV below the valence-band top.", "With the Fermi level at the valence-band top, the formation energy is 3.23 eV at a charge of +3. By these runs that charge is never stable, and in a larger cell the defect may not keep it.", "O₂ is taken as no richer than at 1000 K and 1 bar, and all else is at 0 K. With the Fermi level less than 3.17 eV below the conduction-band bottom its energy is below zero, so it would form until it had pushed the Fermi level back.", "At a charge of +1, where it isn't stable, the last carriers may be the band's own, which only so small a cell holds near the defect. By this method, the last electron at a charge of −3 is bound hardly more deeply, if at all, than one that traps itself in the perfect crystal, which gains 1.09 eV with its self-interaction avoided. So it may belong or pass to the host, and that charge may not be stable. Only the nearest neighbours are listed, so longer bonds may be left out. HSE06 often makes so wide a gap too narrow, by a few tenths of an eV or, in the widest, by over 2 eV, so levels may lie further from one edge or both than is given, and one just inside the true gap may be missed. The edges' error also passes into the formation energies of charged states, and of those with a shallow or localised carrier."]}, "run_times": {"this_property": ["Our DFT code, r²SCAN single point (32 atoms, 3×3×3 k-mesh): 19 s on 4 vCPUs (Intel Xeon).", "Our DFT code, HSE06 single point with band energies (32 atoms, 3×3×3 k-mesh, bands at 1 k-point): 2.6 min on 16 vCPUs (AMD EPYC).", "Our DFT code, r²SCAN single point with band energies (32 atoms, 54 k-points, bands at 4 k-points): 10 s on 16 vCPUs (AMD EPYC).", "Our DFT code, r²SCAN DFPT Γ-point phonons, permittivity and Born charges with their ground state (32 atoms, 3×3×3 k-mesh, further k-points of its own for the field's response): 58 s on 16 vCPUs (AMD EPYC).", "pydefect, finite-size charge corrections, 45 runs: 2 to 4 s each on 4 vCPUs, summing to 2.0 min.", "Its runs, timed or not, include those on the perfect crystal, and any on an element, but not those behind its hull of competing phases."]}}